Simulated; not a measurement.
{"formula": "Sc2Mn5AlB2", "space_group": "P4/mbm", "property": "plasma frequency and Fermi velocity", "method": {"name": "r²SCAN", "program": "The DFT code and BoltzTraP2 26.3.1", "known_error": "In our tests on 28 metals, its plasma frequencies missed the measured ones by 13% in the median and were mostly too high, most of all in the magnets Fe and FeSn, at 1.7 and 2.6 times the measured."}, "notes": ["BoltzTraP2 interpolated the bands from 220 irreducible k-points. The sums over the Fermi surface are at 300 K, without spin–orbit coupling. The plasma frequency is Drude's, unscreened. All electrons are taken to have one mean free path λ, which isn't calculated. Correlations that make electrons heavier are left out.", "These are the figures of the magnetic order that is given, and can change much with that order.", "The remaining notes are on the crystal's structure and ground state.", "r²SCAN can give a metal moments that are too large, or that the real one lacks, and can choose the wrong order."], "caution": "The crystal's structure or ground state is in some doubt; see the notes after the results.", "structure": {"cell": {"a": 9.129, "c": 3.114}, "sites": [["Sc", "4g", 0.1759, 0.6759, 0], ["Mn", "2c", 0, 0.5, 0.5], ["Mn", "8j", 0.0694, 0.2231, 0.5], ["Al", "2a", 0, 0, 0], ["B", "4g", 0.3815, 0.8815, 0]], "relaxed_in": "r²SCAN", "starting_structure": "a calculated one from the Alexandria database"}, "values": {"plasma_frequency_eV": 3.02, "rms_fermi_velocity_1e5_m_per_s": 2.92, "resistivity_times_mean_free_path_1e-16_ohm_m2": 18.8, "lowest_plasma_frequency_eV": 2.3, "highest_plasma_frequency_eV": 4.11, "resistivity_times_mean_free_path_along_best_axis_1e-16_ohm_m2": 10.7, "resistivity_times_mean_free_path_along_worst_axis_1e-16_ohm_m2": 30.3, "spin_polarisation_of_current_percent": 57}, "ground_state": {"method": "r²SCAN", "program": "dft", "energy_above_hull_meV_per_atom": 63, "magnetic_order": "ferromagnetic", "kind_of_order_is_decided_in_this_method": false}, "notes_on_the_results": {"notes": ["The plasma frequency is 2.30 eV in the ab plane and 4.11 along c, with a root mean square of 3.02.", "The resistivity times λ is 30.3 × 10⁻¹⁶ Ω m² in the ab plane and 10.7 along c, with a harmonic mean of 18.8.", "The mean plasma frequency is 2.68 eV for the majority spin and 1.41 eV for the minority spin, which add in squares. In these sums the two spins have 0.16 and 0.38 states per eV and atom, with root-mean-square velocities of 4.74 and 1.62 × 10⁵ m/s. With one relaxation time, the current's spin polarisation is 57%, in favour of the majority spin.", "The remaining notes are on the crystal's structure and ground state.", "The magnetic order is undecided, since the lowest states are too close to rank with confidence."]}, "run_times": {"this_property": ["r²SCAN single point with band energies, 5 runs (20 atoms, 320 k-points, spin-polarised): from 15 s (bands at 45 k-points) to 66 s (bands at 320 k-points) on 16 vCPUs, summing to 3.8 min.", "BoltzTraP2, band interpolation and Boltzmann transport, 3 runs (20 atoms): from 4 s (24 bands, 45 irreducible k-points) to 6 s (26 bands, 220 irreducible k-points) on 4 vCPUs (AMD EPYC), summing to 14 s.", "Together these used 61 vCPU-minutes."]}}